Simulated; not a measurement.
{"formula": "Ca3Y3Pt4", "space_group": "Amm2", "property": "optical response and colour of a metal", "method": {"name": "r²SCAN", "program": "dft", "known_error": "In our tests on 21 metals, its reflectance near 633 nm missed the measured one by 4 percentage points in the median, but by 19 to 28 in copper, TiN and AuAl₂, and in an earlier test by 38 in VN."}, "notes": ["The spectrum is that of independent particles, without local fields or spin–orbit coupling. The free electrons' damping isn't calculated, but taken as 0.1 eV. The transitions between bands are smeared by 0.1 eV, and their lifetimes, which would smooth peaks and dips, are left out.", "A reflectance is a flat surface's at normal incidence, and the colour is that of its mirror reflection in daylight. They and ε are means over polarisations. The film is free-standing and has that mean ε, and the sunlight is AM1.5G. The sphere is far smaller than the wavelength, and a value for a range is a mean over photon energy.", "The lowest plasmon is taken as the first energy at which ε₁ rises through zero with an ε₂ under 2, or under 5 if that zero is sharp. The strongest peak of energy loss can lie far higher. Over 8 eV ε₁ often grazes zero, so the plasmon can be many eV wide, and another zero could have counted. Its energy hasn't been tested against measurement."], "structure": {"cell": {"a": 3.938, "b": 10.919, "c": 11.162}, "sites": [["Ca", "2a", 0, 0, 0], ["Ca", "4e", 0.5, 0.2459, 0.0925], ["Y", "2a", 0, 0, 0.6874], ["Y", "4d", 0, 0.1574, 0.3446], ["Pt", "2b", 0.5, 0, 0.2181], ["Pt", "2b", 0.5, 0, 0.4849], ["Pt", "4e", 0.5, 0.1402, 0.8353]], "relaxed_in": "r²SCAN", "starting_structure": "a calculated one from the Alexandria database"}, "values": {"unscreened_plasma_energy_of_free_electrons_eV": 2.78, "least_unscreened_plasma_energy_over_polarisations_eV": 2.5, "polarisation_of_plasmon_and_onset": "along a", "lowest_plasmon_eV": 9.31, "interband_onset_eV": null, "reflectance_percent": {"450 nm": 44, "550 nm": 47, "633 nm": 55, "650 nm": 56}, "permittivity_at_633_nm": {"ε1": -4.6, "ε2": 12}, "interband_ε2": {"0.5 eV": 73, "0.75 eV": 45, "1 eV": 34, "1.25 eV": 28, "1.5 eV": 21, "2 eV": 11, "3 eV": 9.4, "5 eV": 6.5}, "plasmonic_quality_−ε1/ε2_at_633_nm": 0.38, "colour_CIELAB": {"L*": 75, "a*": 2, "b*": 5, "C*": 6}, "sunlight_absorbed_by_an_opaque_piece_percent": 43, "daylight_through_a_10_nm_film_percent": 37, "width_of_hyperbolic_range_eV": 0.0, "absorption_of_a_small_sphere_in_water_um2_per_um3": {"400 to 700 nm": 23, "700 to 1350 nm": 6.2}, "mean_interband_ε2_from_800_to_2500_nm": 38}, "ground_state": {"method": "r²SCAN", "program": "dft", "energy_above_hull_meV_per_atom": 54, "magnetic_order": "none"}, "notes_on_the_results": {"notes": ["The free electrons' plasma energy is 2.78 eV (3.2 along a, 2.5 along b and 2.6 along c). The plasmon is given for light polarised along a, where the crystal conducts best. That polarisation's ε₁ first rises through zero at 3.29 eV, but with an ε₂ of 7.6 that is too damped to count as a plasmon. The lowest zero that is sharp, or has little loss, is the plasmon at 9.31 eV.", "For light polarised along a, the ε₂ of the transitions between bands is already over 1 at 0.3 eV, the lowest energy that is looked at, so no onset is given. A clear window, in which it stays under 1 just above the plasmon, is looked for only where the plasmon lies under 5 eV.", "At 633 nm, by axis, ε is −8.2 + 12i along a, −2.8 + 12i along b and −2.7 + 13i along c. Depending on the polarisation, it reflects 63% along a, 50% along b and 51% along c, a contrast of 12 points by the unrounded values.", "The absorption of a small sphere of it in water has no strong, clear peak between 0.5 and 5 eV, but rises to 76 μm² per μm³ by 5 eV. The sphere's plasmon needs ε₁ near −3.5 and a small ε₂.", "From 3.54 eV to 4.20 eV, ε₁ is negative for one polarisation and positive for another, and that is the widest of several such stretches. But to count as hyperbolic it has to be larger in size than ε₂ in both, and no such range is 0.05 eV wide. Within that stretch it comes nearest at 4.04 eV, where ε is −0.98 + 8.3i along a, 0.52 + 7.9i along b and 0.99 + 8.6i along c."]}, "run_times": {"this_property": ["r²SCAN single point with independent-particle optics (10 atoms, 252 k-points, 63-point k-mesh for the optics, 187 bands, k·p interpolation between the k-points): 2.3 min on 4 vCPUs (AMD EPYC)."]}}